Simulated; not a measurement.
{"formula": "RbTl2GeS3", "space_group": "C2/m", "property": "spin–orbit splittings at the band edges", "method": {"name": "r²SCAN with spin–orbit coupling", "program": "dft", "known_error": "In our tests on 11 semiconductors with no atom heavier than tellurium, r²SCAN's split-off energies were typically 5% under the measured ones (in Carrier and Wei, arXiv:cond-mat/0403409), while its gaps are usually too narrow, and its spin splittings have had only one test against measurement (Sakano et al., arXiv:1205.3005)."}, "notes": ["The bands, and so the gap, were made self-consistent with spin–orbit coupling, with no atom moved.", "The crystal has an inversion, which with time reversal keeps every level twofold, so no band's spins are split.", "Coordinates of k are in the reciprocal axes of the conventional cell.", "The remaining notes are on the crystal's structure and ground state.", "The gap in r²SCAN+rVV10 is typically 20 to 30% too narrow, by our tests.", "With spin–orbit coupling a gap in r²SCAN+rVV10 is usually too narrow, so it needn't be nearer the real one than the gap without."], "structure": {"cell": {"a": 8.637, "b": 12.452, "c": 8.1, "beta": 112.66}, "sites": [["Rb", "4g", 0, 0.1579, 0], ["Tl", "4f", 0.25, 0.25, 0.5], ["Tl", "4i", 0.2973, 0, 0.8123], ["Ge", "4i", 0.3854, 0, 0.3529], ["S", "4i", 0.1399, 0, 0.3784], ["S", "8j", 0.0841, 0.3553, 0.7929]], "relaxed_in": "r²SCAN+rVV10", "starting_structure": "a calculated one, made by putting other elements into a structure from the Materials Project or the Crystallography Open Database and relaxing it with the learned potential PET-OMat"}, "values": {"r²SCAN_gap_without_the_coupling_eV": 1.88, "r²SCAN_gap_with_the_coupling_eV": 1.66, "valence_top_at": "near k = (0.37, 0, −0.58)", "conduction_bottom_at": "near k = (0.08, 1, 0)", "valence_spin_splitting_meV": 0, "valence_spin_splitting_coefficient_α_eV_Å": 0, "conduction_spin_splitting_meV": 0, "conduction_spin_splitting_coefficient_α_eV_Å": 0}, "ground_state": {"method": "r²SCAN+rVV10", "program": "dft", "energy_above_hull_meV_per_atom": 16, "magnetic_order": "none"}, "notes_on_the_results": {"notes": ["Without the coupling, neither edge is a threefold level that lies clear of the other bands, so no split-off energy is given."]}, "run_times": {"this_property": ["r²SCAN single point, 2 runs (14 atoms): 7 s (3×3×3 k-mesh) and 13 s (100 k-points) on 4 vCPUs (AMD EPYC).", "r²SCAN single point with band energies, 3 runs (14 atoms, 3×3×3 k-mesh): from 8 s (bands at 10 k-points) to 39 s (bands at 41 k-points) on 4 vCPUs, summing to 74 s.", "r²SCAN+SOC single point with band energies (14 atoms, 3×3×3 k-mesh, with a search for the band edges over many further k-points): 11 s on 16 vCPUs (Intel Xeon).", "Together these used 9.2 vCPU-minutes."]}}